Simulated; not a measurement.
{"subject": "Diffusion of the O interstitial, at charge 0, along the (110) twin boundary of HfO2 (monoclinic)", "series": ["Interstitials diffusing along the (110) twin boundary of HfO2 (monoclinic), in which the moving element or its charge changes", "Diffusion of the O interstitial, at charge 0, along grain boundaries of HfO2 (monoclinic), in which the boundary changes"], "method": "Plane-wave PAW r²SCAN, at a cutoff of 540 eV, with no spin–orbit coupling, zero-point energy, tunnelling or entropy. The periodic cell has 324 sites and one defect, 9.5 Å from its images. Its size is fixed, as are the atoms at its second boundary, 16.4 Å away. The perfect crystal's cell has 240 sites, and meshes that are about as dense. A learned potential proposed the defect's forms and the hops between them, some of several atoms at once, within about 4.5 Å of the boundary. An optimiser of ours then relaxed on r²SCAN's forces the forms that might be lowest, and the forms and saddles of the lowest routes, aiming at 0.03 eV/Å, on 2 k-points and with a Gaussian smearing of 0.01 eV. Those runs had no spin. Hops in which atoms pass from site to site in a ring round the cell were left out. Each relaxed hop was traced from end to end, in steps that move no atom by more than about 0.7 Å, so a short one may have no points but its ends and its top. No frequencies were calculated. Each energy is a single point on 2 k-points, with a search for lower electronic states, extrapolated from a smearing of 0.01 eV. In the hybrids that search is the program's lighter one. The other methods are such single points on r²SCAN's deciding structures, on 2 k-points, scaled to their own volume of HfO2: HSE06 (510 eV, lengths × 1), DD-PBE0 (510 eV, lengths × 1.001) and PBEsol (510 eV, lengths × 0.9974). Lengths, charges and moments are r²SCAN's. DD-PBE0 is a dielectric-dependent hybrid, whose share of exact exchange, 0.22, is one over r²SCAN's electronic permittivity of the host. Levels are means over the k-points, counted from the perfect crystal's valence edge. One with little share near the defect is the host's. A route is a chain of hops that carries the defect on without end, at least partly along the named direction, and its migration barrier is its highest point over that defect's lowest form. Of the host's atoms only O was sent from site to site, so forms and routes with antisites weren't sought, though any that turned up count. They could raise or lower the barrier. The clean boundary has the crystal's composition, and a strongly bound defect may mean that a real one doesn't. Each migration barrier counts from the lowest state in its own cell, so where the boundary binds the mover it can have a higher one than the crystal and still carry more.", "known_errors": "In random cases with a gap, a second search, twice as hard and on another potential, changed the easiest direction's value by 0.14 eV on average (10% of the mean value), and by over 0.1 eV in 2 of 12, and the other direction's by 0.05 eV on average (3% of the mean value), and by over 0.1 eV in 1 of 10. In tests, mostly of metals' grain boundaries, a new search in a cell of about twice the area changed the easiest direction's value by 0.15 eV on average (8% of the mean value), and by over 0.1 eV in 7 of 12, and the other direction's by 0.13 eV on average (6% of the mean value), and by over 0.1 eV in 3 of 11. One ordered boundary or interface at 0 K isn't a real one, which is more disordered and has many routes.", "lab_check": "This sort missed its lab check, of migration barriers in oxides. The mean error of r²SCAN was 2.69 eV for 6 measured activation energies, none in HfO₂ (75% of their size, with all of ours too low). Differences between movers in one oxide were off by 2.33 eV, or 166% of their measured size. A measured one can include the cost of forming the defect, which a migration barrier doesn't.", "clean_boundary": {"method": "r²SCAN", "crystal": "monoclinic", "disorientation_deg": 91.54, "energy_J_m2": 0.547, "excess_volume_A": 0.09, "roomiest_hole_radius_A": 2.13, "roomiest_hole_radius_in_the_bulk_A": 2.03, "repeat_in_coincidence_cells": 1, "found_by": "A search of 1,166 trials on interatomic potentials, ranked by the learned PET-MAD, varied the grains' slide, the boundary's number of atoms and its repeat, at the crystal's composition. r²SCAN relaxed the lowest candidates, and this is the lowest of those that ended soundly, or the simplest that ties with it. A candidate whose thin grains transformed to their middles fell lower, so this form is metastable in this cell."}, "gap_of_the_perfect_crystal_eV": {"r²SCAN": 4.59, "HSE06": 5.68, "DD-PBE0": 6.15, "PBEsol": 4.0}, "in_the_perfect_crystal": [{"defect": "the O interstitial", "searched": {"PET-MAD": {"starts": 114, "forms": 6, "paths": 346}, "r²SCAN": {"forms": 5, "paths": 2, "further_tops_looked_at": 11}}, "forms": [{"form": "A", "O_atom_farthest_off_a_site": {"neighbours_A": {"O": [1.48]}, "next_atom_beyond_those_A": 2.18, "Voronoi_volume_A3": 10.8, "from_the_nearest_O_site_A": 0.8, "Bader_charge_e": -0.72}, "host_atoms_well_off_their_sites": 1, "levels": {"r²SCAN": {"highest_filled": {"eV": 0.13, "share_near_the_defect": 0.55}, "lowest_empty": {"eV": 4.66, "share_near_the_defect": 0.69}}, "HSE06": {"highest_filled": {"eV": 0.09, "share_near_the_defect": 0.39}, "lowest_empty": {"eV": 5.87, "share_near_the_defect": 0.05}}}, "over_the_lowest_form_eV": {"r²SCAN": 0.0}}, {"form": "B", "O_atom_farthest_off_a_site": {"neighbours_A": {"O": [1.44]}, "next_atom_beyond_those_A": 2.08, "Voronoi_volume_A3": 10.1, "from_the_nearest_O_site_A": 1.05, "Bader_charge_e": -0.65}, "host_atoms_well_off_their_sites": 1, "levels": {"r²SCAN": {"highest_filled": {"eV": -0.04, "share_near_the_defect": 0.06}, "lowest_empty": {"eV": 4.68, "share_near_the_defect": 0.04}}}, "over_the_lowest_form_eV": {"r²SCAN": 0.78}}, {"form": "C", "O_atom_farthest_off_a_site": {"neighbours_A": {"O": [1.42]}, "next_atom_beyond_those_A": 2.13, "Voronoi_volume_A3": 10.0, "from_the_nearest_O_site_A": 0.82, "Bader_charge_e": -0.71}, "host_atoms_well_off_their_sites": 1, "levels": {"r²SCAN": {"highest_filled": {"eV": -0.07, "share_near_the_defect": 0.1}, "lowest_empty": {"eV": 4.66, "share_near_the_defect": 0.07}}}, "over_the_lowest_form_eV": {"r²SCAN": 0.94}}, {"form": "D", "O_atom_farthest_off_a_site": {"neighbours_A": {"O": [1.47]}, "next_atom_beyond_those_A": 2.08, "Voronoi_volume_A3": 10.0, "from_the_nearest_O_site_A": 0.83, "Bader_charge_e": -0.76}, "host_atoms_well_off_their_sites": 1, "levels": {"r²SCAN": {"highest_filled": {"eV": -0.0, "share_near_the_defect": 0.23}, "lowest_empty": {"eV": 4.51, "share_near_the_defect": 0.79}}}, "over_the_lowest_form_eV": {"r²SCAN": 0.96}}], "main_hops": [{"hop": 1, "between_forms": ["A", "A"], "atoms_that_move_A": [["O", 1.93]], "O_at_the_top": {"neighbours_A": {"O": [1.78, 1.9], "Hf": [2.04]}, "next_atom_beyond_those_A": 2.38, "Voronoi_volume_A3": 10.7, "Bader_charge_e": -0.7}, "levels": {"r²SCAN": {"highest_filled": {"eV": 0.09, "share_near_the_defect": 0.51}, "lowest_empty": {"eV": 2.7, "share_near_the_defect": 0.94}}, "HSE06": {"highest_filled": {"eV": 0.2, "share_near_the_defect": 0.63}, "lowest_empty": {"eV": 3.94, "share_near_the_defect": 0.94}}}, "top_over_its_two_ends_eV": {"r²SCAN": [0.9, 0.9]}, "top_over_the_lowest_form_eV": {"r²SCAN": 0.9}}], "lowest_route_in_any_direction": {"hops_in_a_repeat": 2, "repeat_A": 5.29, "highest_hop": 1, "migration_barrier_eV": {"r²SCAN": 0.9, "HSE06": 1.25, "DD-PBE0": 1.2, "PBEsol": 0.76}}}], "at_the_boundary": [{"defect": "the O interstitial", "searched": {"PET-MAD": {"starts": 218, "forms": 40, "paths": 1014}, "r²SCAN": {"forms": 12, "paths": 2, "further_tops_looked_at": 16}}, "forms": [{"form": "A", "O_atom_farthest_off_a_site": {"height_A": 1.08, "neighbours_A": {"O": [1.48]}, "next_atom_beyond_those_A": 2.06, "Voronoi_volume_A3": 11.1, "from_the_nearest_O_site_A": 1.1, "Bader_charge_e": -0.7}, "host_atoms_well_off_their_sites": 1, "levels": {"r²SCAN": {"highest_filled": {"eV": 0.02, "share_near_the_defect": 0.21}, "lowest_empty": {"eV": 4.46, "share_near_the_defect": 0.79}}, "HSE06": {"highest_filled": {"eV": 0.01, "share_near_the_defect": 0.12}, "lowest_empty": {"eV": 5.79, "share_near_the_defect": 0.53}}}, "over_the_lowest_form_eV": {"r²SCAN": 0.0}}, {"form": "B", "O_atom_farthest_off_a_site": {"height_A": 0.6, "neighbours_A": {"O": [1.46]}, "next_atom_beyond_those_A": 2.06, "Voronoi_volume_A3": 11.0, "from_the_nearest_O_site_A": 1.12, "Bader_charge_e": -0.67}, "host_atoms_well_off_their_sites": 1, "levels": {"r²SCAN": {"highest_filled": {"eV": 0.12, "share_near_the_defect": 0.76}, "lowest_empty": {"eV": 4.69, "share_near_the_defect": 0.55}}}, "over_the_lowest_form_eV": {"r²SCAN": 0.09}}, {"form": "C", "O_atom_farthest_off_a_site": {"height_A": 0.65, "neighbours_A": {"O": [1.47]}, "next_atom_beyond_those_A": 2.07, "Voronoi_volume_A3": 10.8, "from_the_nearest_O_site_A": 1.26, "Bader_charge_e": -0.7}, "host_atoms_well_off_their_sites": 1, "levels": {"r²SCAN": {"highest_filled": {"eV": 0.0, "share_near_the_defect": 0.24}, "lowest_empty": {"eV": 4.76, "share_near_the_defect": 0.44}}}, "over_the_lowest_form_eV": {"r²SCAN": 0.13}}, {"form": "D", "O_atom_farthest_off_a_site": {"height_A": 3.04, "neighbours_A": {"O": [1.47]}, "next_atom_beyond_those_A": 2.09, "Voronoi_volume_A3": 11.5, "from_the_nearest_O_site_A": 1.33, "Bader_charge_e": -0.67}, "host_atoms_well_off_their_sites": 1, "levels": {"r²SCAN": {"highest_filled": {"eV": 0.22, "share_near_the_defect": 0.85}, "lowest_empty": {"eV": 4.63, "share_near_the_defect": 0.46}}}, "over_the_lowest_form_eV": {"r²SCAN": 0.2}}, {"form": "E", "O_atom_farthest_off_a_site": {"height_A": 3.24, "neighbours_A": {"O": [1.47]}, "next_atom_beyond_those_A": 2.09, "Voronoi_volume_A3": 11.1, "from_the_nearest_O_site_A": 0.96, "Bader_charge_e": -0.74}, "host_atoms_well_off_their_sites": 2, "levels": {"r²SCAN": {"highest_filled": {"eV": -0.02, "share_near_the_defect": 0.01}, "lowest_empty": {"eV": 4.43, "share_near_the_defect": 0.79}}}, "over_the_lowest_form_eV": {"r²SCAN": 0.52}}, {"form": "F", "O_atom_farthest_off_a_site": {"height_A": 3.49, "neighbours_A": {"O": [1.46]}, "next_atom_beyond_those_A": 2.16, "Voronoi_volume_A3": 10.1, "from_the_nearest_O_site_A": 0.85, "Bader_charge_e": -0.75}, "host_atoms_well_off_their_sites": 1, "levels": {"r²SCAN": {"highest_filled": {"eV": 0.02, "share_near_the_defect": 0.04}, "lowest_empty": {"eV": 4.68, "share_near_the_defect": 0.62}}}, "over_the_lowest_form_eV": {"r²SCAN": 0.63}}, {"form": "G", "O_atom_farthest_off_a_site": {"height_A": 1.77, "neighbours_A": {"O": [1.49]}, "next_atom_beyond_those_A": 2.14, "Voronoi_volume_A3": 9.6, "from_the_nearest_O_site_A": 0.98, "Bader_charge_e": -0.73}, "host_atoms_well_off_their_sites": 1, "levels": {"r²SCAN": {"highest_filled": {"eV": -0.01, "share_near_the_defect": 0.13}, "lowest_empty": {"eV": 4.23, "share_near_the_defect": 0.83}}}, "over_the_lowest_form_eV": {"r²SCAN": 0.66}}, {"form": "H", "O_atom_farthest_off_a_site": {"height_A": 4.39, "neighbours_A": {"O": [1.47]}, "next_atom_beyond_those_A": 2.09, "Voronoi_volume_A3": 10.7, "from_the_nearest_O_site_A": 1.44, "Bader_charge_e": -0.67}, "host_atoms_well_off_their_sites": 1, "levels": {"r²SCAN": {"highest_filled": {"eV": 0.38, "share_near_the_defect": 0.82}, "lowest_empty": {"eV": 4.7, "share_near_the_defect": 0.64}}}, "over_the_lowest_form_eV": {"r²SCAN": 0.69}}], "main_hops": [{"hop": 1, "between_forms": ["A", "C"], "atoms_that_move_A": [["O", 1.1]], "O_at_the_top": {"height_A": 0.87, "neighbours_A": {"O": [1.84, 1.88], "Hf": [2.08, 2.09]}, "next_atom_beyond_those_A": 2.61, "Voronoi_volume_A3": 11.0, "Bader_charge_e": -0.7}, "levels": {"r²SCAN": {"highest_filled": {"eV": -0.01, "share_near_the_defect": 0.04}, "lowest_empty": {"eV": 2.6, "share_near_the_defect": 0.94}}}, "top_over_its_two_ends_eV": {"r²SCAN": [0.52, 0.39]}, "top_over_the_lowest_form_eV": {"r²SCAN": 0.52}}, {"hop": 2, "between_forms": ["A", "C"], "atoms_that_move_A": [["O", 2.55], ["O", 1.29]], "O_at_the_top": {"height_A": 0.83, "neighbours_A": {"O": [1.79, 1.86], "Hf": [2.03, 2.08]}, "next_atom_beyond_those_A": 2.44, "Voronoi_volume_A3": 10.2, "Bader_charge_e": -0.65}, "levels": {"r²SCAN": {"highest_filled": {"eV": 0.0, "share_near_the_defect": 0.03}, "lowest_empty": {"eV": 2.71, "share_near_the_defect": 0.97}}, "HSE06": {"highest_filled": {"eV": -0.0, "share_near_the_defect": 0.03}, "lowest_empty": {"eV": 3.93, "share_near_the_defect": 0.97}}}, "top_over_its_two_ends_eV": {"r²SCAN": [1.62, 1.5]}, "top_over_the_lowest_form_eV": {"r²SCAN": 1.62}}], "lowest_route_along_[001]": {"hops_in_a_repeat": 4, "repeat_A": {"[001]": 0.84, "normal to [001]": 7.23}, "highest_hop": 2, "migration_barrier_eV": {"r²SCAN": 1.62, "HSE06": 1.92, "DD-PBE0": 1.88, "PBEsol": 1.45}}, "lowest_route_along_the_normal_to_[001]": {"hops_in_a_repeat": 4, "repeat_A": {"[001]": 0.84, "normal to [001]": 7.23}, "highest_hop": 2, "migration_barrier_eV": {"r²SCAN": 1.62, "HSE06": 1.92, "DD-PBE0": 1.88, "PBEsol": 1.45}}}], "result": {"in the perfect crystal": {"migration_barrier_eV": {"r²SCAN": 0.9, "HSE06": 1.25, "DD-PBE0": 1.2, "PBEsol": 0.76}}, "along [001]": {"migration_barrier_eV": {"r²SCAN": 1.62, "HSE06": 1.92, "DD-PBE0": 1.88, "PBEsol": 1.45}}, "along the normal to [001]": {"migration_barrier_eV": {"r²SCAN": 1.62, "HSE06": 1.92, "DD-PBE0": 1.88, "PBEsol": 1.45}}, "segregation_energy_eV_negative_if_bound": {"r²SCAN": -0.69, "HSE06": -0.68, "DD-PBE0": -0.68, "PBEsol": -0.65}, "easiest_top_over_the_lowest_state_in_the_perfect_crystal_eV": {"r²SCAN": 0.94, "HSE06": 1.24, "DD-PBE0": 1.2, "PBEsol": 0.8}, "easiest_direction_less_the_perfect_crystal_eV": {"r²SCAN": 0.72, "HSE06": 0.67, "DD-PBE0": 0.67, "PBEsol": 0.7}, "agreement": "The methods agree on the sign. In r²SCAN, HSE06, DD-PBE0 and PBEsol the migration barrier is higher along the boundary. They span 0.05 eV, or 7% of the largest.", "with_the_segregation_energy_counted": {"about": "That difference plus the segregation energy is the change in the activation energy of the flux that this defect carries, while it's dilute and in equilibrium with the perfect crystal. A strongly bound one soon fills its sites, and then gains less. Another defect may carry more.", "easiest_direction_less_the_perfect_crystal_eV": {"r²SCAN": 0.04, "HSE06": -0.01, "DD-PBE0": -0.01, "PBEsol": 0.05}, "agreement": "In r²SCAN, HSE06, DD-PBE0 and PBEsol the difference is within 0.05 eV of zero."}, "log10_rates": {"about": "The common logarithm of (kT/h) exp(−E/kT), per second, with that migration barrier as E. The prefactor is assumed, and entropies and correlation are left out, so it may be off by a few powers of ten. It's for a defect that is already there.", "at_400_C": {"easiest direction": {"r²SCAN": 1.0, "HSE06": -1.2, "DD-PBE0": -0.9, "PBEsol": 2.3, "spread": 3.5}, "perfect crystal": {"r²SCAN": 6.4, "HSE06": 3.8, "DD-PBE0": 4.2, "PBEsol": 7.5, "spread": 3.7}}, "at_1000_C": {"easiest direction": {"r²SCAN": 7.0, "HSE06": 5.8, "DD-PBE0": 6.0, "PBEsol": 7.7, "spread": 1.9}, "perfect crystal": {"r²SCAN": 9.9, "HSE06": 8.5, "DD-PBE0": 8.7, "PBEsol": 10.4, "spread": 1.9}}}}, "structures": {"of": "the O interstitial, at the boundary, relaxed in r²SCAN", "cell_A": [[9.7484, 7.2311, 0.0], [-6.1364, 7.2311, 0.0], [0.0, 0.0, 32.7046]], "boundary_at_z_A": 16.35, "symbols": "Hf Hf Hf Hf Hf Hf Hf Hf Hf Hf Hf Hf O O O O O O O O O O O O O O O O O O O O O O O O O O O O O O Hf Hf Hf Hf Hf Hf Hf Hf Hf Hf Hf Hf Hf Hf Hf Hf Hf Hf Hf Hf Hf Hf Hf Hf Hf Hf Hf Hf Hf Hf Hf Hf Hf Hf Hf Hf Hf Hf Hf Hf Hf Hf Hf Hf Hf Hf Hf Hf Hf Hf Hf Hf Hf Hf Hf Hf Hf Hf Hf Hf Hf Hf Hf Hf Hf Hf Hf Hf Hf Hf Hf Hf Hf Hf Hf Hf Hf Hf Hf Hf Hf Hf Hf Hf Hf Hf Hf Hf Hf Hf Hf Hf Hf Hf Hf Hf O O O O O O O O O O O O O O O O O O O O O O O O O O O O O O O O O O O O O O O O O O O O O O O O O O O O O O O O O O O O O O O O O O O O O O O O O O O O O O O O O O O O O O O O O O O O O O O O O O O O O O O O O O O O O O O O O O O O O O O O O O O O O O O O O O O O O O O O O O O O O O O O O O O O O O O O O O O O O O O O O O O O O O O O O O O O O O O O O O O O O O O O O O O", "lowest_form_A": [[1.39, 6.67, 0.08], [4.88, 0.76, 1.82], [4.46, 4.38, 30.88], [1.81, 3.05, 32.62], [0.55, 13.9, 0.08], [4.03, 8.0, 1.82], [3.61, 11.61, 30.88], [0.97, 10.28, 32.62], [5.84, 13.9, 0.08], [9.33, 8.0, 1.82], [8.91, 11.61, 30.88], [6.26, 10.28, 32.62], [3.87, 0.85, 0.01], [1.18, 1.12, 0.36], [-0.11, 6.23, 1.72], [2.53, 6.29, 1.74], [2.33, 3.21, 1.88], [1.91, 6.83, 30.82], [2.95, 2.68, 30.96], [0.32, 2.62, 30.99], [0.76, 4.74, 32.35], [3.45, 4.46, 32.7], [3.03, 8.08, 0.01], [0.34, 8.35, 0.36], [-0.95, 13.46, 1.72], [1.69, 13.52, 1.74], [1.49, 10.44, 1.88], [1.07, 14.06, 30.82], [2.11, 9.91, 30.96], [-0.53, 9.85, 30.99], [-0.08, 11.97, 32.35], [2.61, 11.69, 32.7], [8.32, 8.08, 0.01], [5.64, 8.35, 0.36], [4.35, 13.46, 1.72], [6.98, 13.52, 1.74], [6.78, 10.44, 1.88], [6.36, 14.06, 30.82], [7.4, 9.91, 30.96], [4.77, 9.85, 30.99], [5.22, 11.97, 32.35], [7.9, 11.69, 32.7], [3.92, 4.57, 2.04], [1.32, 6.5, 3.45], [1.28, 3.03, 3.61], [3.98, 4.34, 5.5], [3.93, 0.9, 5.67], [1.32, 2.79, 7.02], [0.43, 6.6, 7.21], [3.97, 0.65, 9.12], [3.07, 4.44, 9.28], [0.46, 6.34, 10.64], [0.41, 2.89, 10.81], [3.09, 4.21, 12.65], [3.11, 0.73, 12.89], [0.54, 2.66, 14.31], [-0.45, 6.43, 14.53], [3.04, 0.53, 16.27], [2.74, 4.14, 16.41], [0.05, 2.85, 18.18], [0.16, 6.25, 18.43], [2.75, 4.33, 19.8], [3.63, 0.56, 19.99], [0.07, 6.5, 21.88], [0.96, 2.71, 22.04], [3.55, 0.81, 23.4], [3.6, 4.25, 23.59], [0.9, 2.97, 25.48], [0.95, 6.41, 25.68], [3.54, 4.51, 27.03], [4.43, 0.72, 27.2], [0.88, 6.64, 29.09], [1.75, 2.88, 29.25], [4.35, 0.95, 30.66], [3.08, 11.8, 2.04], [0.48, 13.73, 3.45], [0.44, 10.26, 3.61], [3.14, 11.57, 5.51], [3.09, 8.13, 5.67], [0.49, 10.03, 7.03], [-0.41, 13.82, 7.22], [3.13, 7.88, 9.1], [2.22, 11.68, 9.32], [-0.37, 13.58, 10.67], [-0.43, 10.14, 10.84], [2.28, 11.42, 12.74], [2.26, 7.96, 12.84], [-0.25, 9.77, 14.35], [-1.32, 13.85, 14.56], [2.13, 7.86, 16.28], [1.88, 11.34, 16.46], [-0.8, 10.03, 18.19], [-0.7, 13.5, 18.42], [1.89, 11.57, 19.81], [2.79, 7.8, 19.99], [-0.77, 13.73, 21.88], [0.12, 9.94, 22.04], [2.71, 8.04, 23.4], [2.76, 11.48, 23.59], [0.05, 10.2, 25.48], [0.11, 13.64, 25.68], [2.7, 11.74, 27.03], [3.59, 7.95, 27.2], [0.04, 13.88, 29.09], [0.91, 10.12, 29.25], [3.5, 8.18, 30.66], [8.37, 11.8, 2.04], [5.77, 13.73, 3.45], [5.73, 10.27, 3.61], [8.44, 11.57, 5.51], [8.38, 8.13, 5.67], [5.78, 10.03, 7.03], [4.88, 13.82, 7.22], [8.42, 7.87, 9.11], [7.52, 11.67, 9.31], [4.93, 13.57, 10.67], [4.87, 10.14, 10.83], [7.59, 11.42, 12.72], [7.56, 7.97, 12.88], [4.98, 9.94, 14.31], [4.0, 13.7, 14.53], [7.5, 7.79, 16.27], [7.14, 11.37, 16.44], [4.5, 10.07, 18.2], [4.6, 13.5, 18.43], [7.2, 11.57, 19.82], [8.08, 7.81, 19.98], [4.52, 13.73, 21.88], [5.42, 9.94, 22.05], [8.01, 8.04, 23.39], [8.06, 11.48, 23.59], [5.35, 10.2, 25.48], [5.4, 13.64, 25.68], [7.99, 11.74, 27.03], [8.89, 7.95, 27.19], [5.33, 13.88, 29.09], [6.2, 10.12, 29.25], [8.8, 8.18, 30.66], [-0.29, 2.84, 2.08], [1.18, 1.02, 3.23], [3.85, 0.57, 3.65], [0.07, 4.77, 3.8], [2.73, 4.75, 3.84], [2.54, 2.62, 5.26], [-0.11, 2.57, 5.29], [1.4, 6.87, 5.45], [4.03, 6.35, 5.94], [0.4, 4.59, 6.75], [3.05, 4.03, 7.29], [0.06, 1.13, 7.42], [2.7, 1.09, 7.47], [1.7, 6.15, 8.85], [4.34, 6.11, 8.91], [1.34, 3.21, 9.02], [3.99, 2.66, 9.6], [0.37, 0.89, 10.39], [3.01, 0.37, 10.89], [4.5, 4.68, 11.04], [1.85, 4.62, 11.05], [1.68, 2.49, 12.48], [4.34, 2.48, 12.59], [0.55, 6.64, 12.66], [3.22, 6.22, 13.11], [4.67, 3.93, 15.27], [2.17, 4.0, 14.44], [1.9, 0.93, 14.59], [4.53, 0.96, 14.65], [3.2, 6.16, 15.96], [0.5, 6.45, 16.37], [1.06, 2.76, 16.35], [3.7, 2.39, 16.85], [4.18, 4.6, 18.07], [1.55, 4.55, 18.08], [2.64, 0.3, 18.24], [5.26, 0.76, 18.57], [3.72, 2.57, 19.62], [1.03, 3.06, 20.02], [4.0, 6.06, 20.17], [1.34, 6.08, 20.23], [2.35, 0.99, 21.63], [5.0, 1.03, 21.67], [2.66, 3.96, 21.81], [0.02, 4.49, 22.33], [3.64, 6.25, 23.12], [0.99, 6.82, 23.67], [4.82, 2.48, 23.79], [2.17, 2.53, 23.84], [2.33, 4.69, 25.24], [-0.32, 4.73, 25.29], [3.51, 0.41, 25.41], [0.86, 0.96, 25.96], [4.49, 2.73, 26.76], [1.85, 3.25, 27.25], [-0.5, 6.18, 27.41], [2.15, 6.23, 27.45], [3.17, 1.13, 28.86], [0.51, 1.15, 28.91], [3.45, 4.18, 29.05], [0.77, 4.64, 29.47], [-0.7, 6.46, 30.63], [-1.13, 10.07, 2.08], [0.34, 8.25, 3.23], [3.01, 7.8, 3.65], [-0.78, 12.0, 3.8], [1.89, 11.98, 3.84], [1.7, 9.85, 5.26], [-0.95, 9.8, 5.29], [0.55, 14.1, 5.45], [3.19, 13.58, 5.94], [-0.44, 11.82, 6.76], [2.2, 11.27, 7.31], [-0.79, 8.36, 7.43], [1.86, 8.32, 7.46], [0.86, 13.39, 8.88], [3.5, 13.34, 8.91], [0.5, 10.44, 9.05], [3.16, 9.89, 9.58], [-0.48, 8.13, 10.4], [2.17, 7.6, 10.86], [3.66, 11.9, 11.05], [1.01, 11.86, 11.1], [0.85, 9.71, 12.49], [3.51, 9.71, 12.52], [-0.32, 13.97, 12.68], [2.36, 13.43, 13.14], [3.88, 11.63, 14.28], [1.31, 11.14, 14.53], [1.04, 8.11, 14.54], [3.65, 8.3, 14.61], [2.38, 13.31, 15.98], [-0.33, 13.71, 16.36], [0.38, 9.68, 16.47], [2.97, 9.69, 16.73], [3.33, 11.84, 18.07], [0.68, 11.75, 18.05], [1.79, 7.56, 18.25], [4.43, 8.02, 18.55], [2.86, 9.81, 19.58], [0.19, 10.3, 20.02], [3.15, 13.29, 20.17], [0.49, 13.3, 20.2], [1.51, 8.22, 21.63], [4.16, 8.27, 21.67], [1.82, 11.19, 21.81], [-0.82, 11.73, 22.32], [2.79, 13.48, 23.12], [0.14, 14.05, 23.67], [3.98, 9.71, 23.8], [1.33, 9.76, 23.83], [1.49, 11.92, 25.24], [-1.16, 11.97, 25.28], [2.67, 7.64, 25.41], [0.02, 8.2, 25.95], [3.65, 9.96, 26.77], [1.0, 10.48, 27.25], [-1.34, 13.41, 27.41], [1.31, 13.46, 27.44], [2.33, 8.36, 28.86], [-0.34, 8.38, 28.91], [2.61, 11.41, 29.05], [-0.07, 11.87, 29.47], [-1.55, 13.69, 30.63], [4.17, 10.07, 2.08], [5.63, 8.25, 3.23], [8.31, 7.8, 3.65], [4.52, 12.0, 3.8], [7.18, 11.98, 3.84], [7.0, 9.85, 5.26], [4.35, 9.8, 5.29], [5.85, 14.1, 5.45], [8.48, 13.58, 5.94], [4.86, 11.82, 6.75], [7.5, 11.27, 7.3], [4.51, 8.36, 7.42], [7.16, 8.31, 7.46], [6.15, 13.39, 8.87], [8.79, 13.35, 8.91], [5.8, 10.44, 9.03], [8.44, 9.88, 9.58], [4.83, 8.13, 10.38], [7.48, 7.59, 10.89], [8.96, 11.89, 11.03], [6.31, 11.85, 11.08], [6.14, 9.73, 12.5], [8.8, 9.7, 12.53], [5.0, 13.9, 12.69], [7.69, 13.43, 13.11], [9.19, 11.6, 14.27], [6.58, 11.25, 14.48], [6.35, 8.2, 14.6], [8.99, 8.24, 14.62], [7.68, 13.3, 15.97], [4.98, 13.65, 16.36], [5.52, 9.97, 16.37], [8.2, 9.69, 16.71], [8.62, 11.84, 18.07], [5.99, 11.77, 18.09], [7.09, 7.57, 18.23], [9.71, 8.02, 18.5], [8.17, 9.81, 19.57], [5.49, 10.3, 20.04], [8.45, 13.27, 20.19], [5.78, 13.3, 20.23], [6.8, 8.22, 21.62], [9.45, 8.27, 21.66], [7.12, 11.18, 21.82], [4.48, 11.73, 22.33], [8.09, 13.48, 23.12], [5.44, 14.05, 23.67], [9.27, 9.71, 23.79], [6.63, 9.76, 23.84], [6.78, 11.92, 25.24], [4.13, 11.97, 25.28], [7.97, 7.64, 25.4], [5.32, 8.2, 25.96], [8.94, 9.96, 26.76], [6.3, 10.48, 27.26], [3.95, 13.41, 27.41], [6.6, 13.46, 27.45], [7.62, 8.36, 28.86], [4.96, 8.38, 28.91], [7.9, 11.41, 29.05], [5.22, 11.87, 29.47], [3.75, 13.69, 30.63], [4.92, 4.58, 13.96]], "top_of_the_easiest_route_A": [[1.39, 6.67, 0.08], [4.88, 0.76, 1.82], [4.46, 4.38, 30.88], [1.81, 3.05, 32.62], [0.55, 13.9, 0.08], [4.03, 8.0, 1.82], [3.61, 11.61, 30.88], [0.97, 10.28, 32.62], [5.84, 13.9, 0.08], [9.33, 8.0, 1.82], [8.91, 11.61, 30.88], [6.26, 10.28, 32.62], [3.87, 0.85, 0.01], [1.18, 1.12, 0.36], [-0.11, 6.23, 1.72], [2.53, 6.29, 1.74], [2.33, 3.21, 1.88], [1.91, 6.83, 30.82], [2.95, 2.68, 30.96], [0.32, 2.62, 30.99], [0.76, 4.74, 32.35], [3.45, 4.46, 32.7], [3.03, 8.08, 0.01], [0.34, 8.35, 0.36], [-0.95, 13.46, 1.72], [1.69, 13.52, 1.74], [1.49, 10.44, 1.88], [1.07, 14.06, 30.82], [2.11, 9.91, 30.96], [-0.53, 9.85, 30.99], [-0.08, 11.97, 32.35], [2.61, 11.69, 32.7], [8.32, 8.08, 0.01], [5.64, 8.35, 0.36], [4.35, 13.46, 1.72], [6.98, 13.52, 1.74], [6.78, 10.44, 1.88], [6.36, 14.06, 30.82], [7.4, 9.91, 30.96], [4.77, 9.85, 30.99], [5.22, 11.97, 32.35], [7.9, 11.69, 32.7], [3.93, 4.56, 2.04], [1.33, 6.5, 3.46], [1.31, 3.03, 3.62], [4.03, 4.34, 5.51], [3.98, 0.9, 5.68], [1.39, 2.8, 7.03], [0.49, 6.59, 7.23], [4.04, 0.65, 9.13], [3.16, 4.44, 9.31], [0.56, 6.35, 10.68], [0.52, 2.9, 10.83], [3.2, 4.2, 12.71], [3.2, 0.74, 12.93], [0.6, 2.67, 14.3], [-0.33, 6.44, 14.54], [3.18, 0.54, 16.36], [2.58, 4.2, 16.49], [-0.06, 2.85, 18.18], [0.08, 6.28, 18.38], [2.69, 4.32, 19.84], [3.49, 0.57, 19.97], [-0.02, 6.52, 21.87], [0.86, 2.71, 22.04], [3.47, 0.82, 23.39], [3.53, 4.26, 23.58], [0.84, 2.97, 25.48], [0.9, 6.41, 25.67], [3.5, 4.51, 27.02], [4.39, 0.72, 27.19], [0.86, 6.65, 29.09], [1.73, 2.88, 29.25], [4.34, 0.95, 30.66], [3.09, 11.79, 2.04], [0.49, 13.73, 3.45], [0.47, 10.26, 3.62], [3.18, 11.57, 5.52], [3.13, 8.13, 5.68], [0.55, 10.03, 7.04], [-0.35, 13.82, 7.22], [3.21, 7.88, 9.13], [2.32, 11.66, 9.32], [-0.26, 13.57, 10.64], [-0.32, 10.13, 10.85], [2.4, 11.44, 12.75], [2.37, 7.95, 12.91], [-0.2, 9.83, 14.3], [-1.05, 13.8, 14.44], [2.26, 7.88, 16.38], [1.75, 11.49, 16.46], [-0.87, 10.03, 18.19], [-0.9, 13.54, 18.21], [1.78, 11.61, 19.81], [2.66, 7.86, 19.97], [-0.88, 13.74, 21.82], [0.02, 9.95, 22.03], [2.64, 8.05, 23.39], [2.68, 11.49, 23.58], [-0.0, 10.2, 25.48], [0.05, 13.64, 25.65], [2.65, 11.74, 27.02], [3.55, 7.95, 27.19], [0.02, 13.88, 29.09], [0.89, 10.12, 29.25], [3.5, 8.18, 30.66], [8.38, 11.79, 2.04], [5.79, 13.73, 3.46], [5.76, 10.26, 3.62], [8.48, 11.57, 5.51], [8.43, 8.13, 5.68], [5.84, 10.03, 7.04], [4.95, 13.82, 7.24], [8.51, 7.88, 9.12], [7.61, 11.67, 9.32], [5.03, 13.58, 10.68], [4.98, 10.13, 10.85], [7.68, 11.44, 12.74], [7.7, 7.99, 12.9], [5.06, 9.92, 14.32], [4.14, 13.7, 14.54], [7.67, 7.81, 16.36], [7.03, 11.48, 16.46], [4.41, 10.13, 18.22], [4.5, 13.53, 18.37], [7.13, 11.57, 19.83], [7.9, 7.81, 19.95], [4.42, 13.75, 21.87], [5.32, 9.96, 22.04], [7.92, 8.05, 23.38], [7.99, 11.49, 23.59], [5.29, 10.21, 25.48], [5.35, 13.64, 25.67], [7.95, 11.74, 27.03], [8.84, 7.95, 27.18], [5.31, 13.88, 29.09], [6.19, 10.12, 29.25], [8.79, 8.18, 30.66], [-0.28, 2.84, 2.09], [1.19, 1.02, 3.24], [3.87, 0.57, 3.66], [0.1, 4.77, 3.8], [2.76, 4.75, 3.84], [2.58, 2.62, 5.26], [-0.07, 2.57, 5.3], [1.44, 6.86, 5.46], [4.09, 6.35, 5.94], [0.45, 4.58, 6.77], [3.11, 4.04, 7.3], [0.13, 1.12, 7.43], [2.77, 1.08, 7.48], [1.77, 6.16, 8.88], [4.42, 6.11, 8.92], [1.44, 3.2, 9.04], [4.09, 2.66, 9.6], [0.47, 0.89, 10.4], [3.11, 0.36, 10.91], [4.61, 4.67, 11.05], [1.95, 4.62, 11.08], [1.78, 2.47, 12.5], [4.44, 2.46, 12.55], [0.67, 6.67, 12.71], [3.37, 6.22, 13.13], [4.16, 5.13, 15.52], [2.19, 4.01, 14.47], [2.03, 0.94, 14.68], [4.65, 0.99, 14.66], [3.46, 6.29, 16.8], [0.78, 6.28, 16.31], [0.94, 2.85, 16.35], [3.61, 2.51, 16.73], [4.14, 4.49, 18.23], [1.45, 4.55, 18.18], [2.37, 0.51, 18.25], [4.96, 0.68, 18.23], [3.68, 2.54, 19.66], [0.98, 2.97, 20.01], [3.83, 6.13, 20.14], [1.21, 6.14, 20.17], [2.25, 0.98, 21.63], [4.9, 1.03, 21.66], [2.53, 4.0, 21.83], [-0.1, 4.49, 22.26], [3.56, 6.26, 23.12], [0.92, 6.8, 23.66], [4.74, 2.5, 23.78], [2.1, 2.53, 23.83], [2.27, 4.69, 25.24], [-0.38, 4.74, 25.28], [3.45, 0.42, 25.4], [0.8, 0.96, 25.94], [4.44, 2.73, 26.76], [1.81, 3.24, 27.25], [-0.54, 6.18, 27.41], [2.11, 6.23, 27.44], [3.14, 1.13, 28.86], [0.48, 1.15, 28.9], [3.43, 4.18, 29.05], [0.76, 4.64, 29.47], [-0.71, 6.46, 30.63], [-1.12, 10.07, 2.09], [0.35, 8.25, 3.24], [3.03, 7.8, 3.66], [-0.74, 12.0, 3.8], [1.92, 11.98, 3.84], [1.74, 9.85, 5.27], [-0.91, 9.8, 5.3], [0.6, 14.1, 5.45], [3.24, 13.58, 5.95], [-0.38, 11.82, 6.76], [2.27, 11.26, 7.31], [-0.72, 8.36, 7.43], [1.93, 8.31, 7.48], [0.94, 13.38, 8.87], [3.58, 13.34, 8.93], [0.59, 10.44, 9.05], [3.24, 9.88, 9.6], [-0.38, 8.12, 10.41], [2.27, 7.59, 10.91], [3.77, 11.89, 11.06], [1.12, 11.85, 11.09], [0.95, 9.7, 12.51], [3.61, 9.67, 12.59], [-0.13, 13.93, 12.66], [2.5, 13.45, 13.13], [4.0, 11.64, 14.2], [1.36, 11.25, 14.48], [1.18, 8.17, 14.65], [3.81, 8.18, 14.72], [2.58, 13.34, 16.01], [-0.03, 13.62, 16.27], [0.12, 10.02, 16.34], [2.8, 9.8, 16.73], [3.23, 11.87, 18.1], [0.59, 11.8, 18.1], [1.5, 7.82, 18.27], [4.22, 8.09, 18.46], [2.82, 9.89, 19.64], [0.15, 10.22, 20.0], [3.03, 13.37, 20.13], [0.34, 13.34, 20.16], [1.42, 8.24, 21.64], [4.06, 8.29, 21.66], [1.68, 11.26, 21.82], [-0.96, 11.72, 22.25], [2.72, 13.5, 23.13], [0.07, 14.03, 23.64], [3.9, 9.73, 23.79], [1.25, 9.77, 23.82], [1.42, 11.92, 25.24], [-1.22, 11.97, 25.27], [2.61, 7.65, 25.4], [-0.04, 8.2, 25.94], [3.6, 9.96, 26.77], [0.96, 10.48, 27.25], [-1.38, 13.42, 27.4], [1.27, 13.46, 27.43], [2.3, 8.36, 28.86], [-0.36, 8.38, 28.9], [2.59, 11.42, 29.05], [-0.09, 11.87, 29.47], [-1.55, 13.69, 30.63], [4.17, 10.07, 2.09], [5.64, 8.25, 3.24], [8.33, 7.8, 3.66], [4.55, 12.0, 3.81], [7.22, 11.98, 3.84], [7.03, 9.85, 5.27], [4.38, 9.8, 5.3], [5.9, 14.09, 5.46], [8.54, 13.58, 5.94], [4.91, 11.81, 6.77], [7.56, 11.27, 7.31], [4.58, 8.36, 7.43], [7.22, 8.31, 7.47], [6.23, 13.39, 8.88], [8.87, 13.35, 8.93], [5.89, 10.43, 9.06], [8.55, 9.89, 9.58], [4.92, 8.12, 10.41], [7.57, 7.61, 10.89], [9.06, 11.9, 11.05], [6.41, 11.86, 11.09], [6.24, 9.72, 12.51], [8.9, 9.7, 12.54], [5.11, 13.93, 12.71], [7.79, 13.45, 13.13], [9.28, 11.63, 14.2], [6.64, 11.27, 14.48], [6.51, 8.24, 14.64], [9.12, 8.24, 14.65], [7.87, 13.33, 16.02], [5.21, 13.5, 16.33], [5.38, 10.1, 16.36], [8.08, 9.8, 16.7], [8.55, 11.85, 18.11], [5.91, 11.8, 18.15], [6.84, 7.7, 18.23], [9.42, 7.96, 18.2], [8.11, 9.82, 19.6], [5.44, 10.27, 20.03], [8.34, 13.34, 20.15], [5.66, 13.34, 20.18], [6.7, 8.23, 21.61], [9.34, 8.28, 21.66], [7.0, 11.24, 21.83], [4.35, 11.73, 22.27], [8.02, 13.49, 23.13], [5.37, 14.03, 23.66], [9.2, 9.72, 23.79], [6.55, 9.76, 23.82], [6.72, 11.92, 25.24], [4.07, 11.97, 25.28], [7.9, 7.65, 25.39], [5.26, 8.2, 25.93], [8.9, 9.96, 26.76], [6.26, 10.48, 27.25], [3.92, 13.42, 27.41], [6.57, 13.46, 27.44], [7.6, 8.36, 28.86], [4.93, 8.38, 28.9], [7.88, 11.41, 29.05], [5.21, 11.87, 29.47], [3.74, 13.69, 30.63], [4.9, 4.39, 14.07]]}, "run_times": ["search for forms and paths on the learned potential PET-MAD, 2 runs (325 atoms): 6,676 to 21,888 s each on 16 vCPUs (AMD EPYC, AMD EPYC 9755).", "r²SCAN relaxations of forms, paths and saddles in the DFT code, 29 runs (325 atoms): 201 to 14,728 s each on 32 vCPUs (AMD EPYC, AMD EPYC 9755, Intel Xeon, Intel Xeon 6975P-C, Intel Xeon Platinum 8375C).", "search for forms and paths on the learned potential PET-MAD, 17 runs (241 to 325 atoms): 4 to 12,207 s each on 8 vCPUs (AMD EPYC, Intel Xeon).", "r²SCAN single point, with a search for lower electronic states, in the DFT code, 16 runs (240 to 325 atoms): 25 to 78 s each on one H100.", "HSE06 stresses of the perfect crystal, for its lattice, in the DFT code (12 atoms): 42 s on 16 vCPUs (AMD EPYC).", "HSE06 single point, with a search for lower electronic states, in the DFT code, 4 runs (241 to 325 atoms): 81 to 163 s each on one H100.", "r²SCAN electronic permittivity of the perfect crystal (12 atoms): 29 s on 16 vCPUs (AMD EPYC).", "DD-PBE0 stresses of the perfect crystal, for its lattice, in the DFT code (12 atoms): 34 s on 16 vCPUs (AMD EPYC).", "DD-PBE0 single point, with a search for lower electronic states, in the DFT code, 4 runs (241 to 325 atoms): 100 to 198 s each on one H100.", "PBEsol stresses of the perfect crystal, for its lattice, in the DFT code (12 atoms): 10 s on 16 vCPUs (AMD EPYC).", "PBEsol single point, with a search for lower electronic states, in the DFT code, 4 runs (241 to 325 atoms): 16 to 27 s each on one H100.", "r²SCAN single point, with a search for lower electronic states, in the DFT code (324 atoms): 47 s on one H200.", "HSE06 single point, with a search for lower electronic states, in the DFT code, 2 runs (240 to 324 atoms): 86 to 142 s each on one H200.", "DD-PBE0 single point, with a search for lower electronic states, in the DFT code, 2 runs (240 to 324 atoms): 99 to 173 s each on one H200.", "PBEsol single point, with a search for lower electronic states, in the DFT code, 2 runs (240 to 324 atoms): 21 to 27 s each on one H200.", "r²SCAN band edges of the perfect crystal (12 atoms): 5 s on 16 vCPUs (AMD EPYC).", "HSE06 band edges of the perfect crystal (12 atoms): 14 s on 16 vCPUs (AMD EPYC).", "DD-PBE0 band edges of the perfect crystal (12 atoms): 16 s on 16 vCPUs (AMD EPYC).", "PBEsol band edges of the perfect crystal (12 atoms): 4 s on 16 vCPUs (AMD EPYC).", "r²SCAN relaxations of forms, paths and saddles in the DFT code, 19 runs (241 atoms): 250 to 14,543 s each on 16 vCPUs (AMD EPYC, AMD EPYC 9755, Intel Xeon, Intel Xeon 6975P-C, Intel Xeon Platinum 8488C)."]}